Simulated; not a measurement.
{"formula": "RbLiSeF6", "space_group": "P312", "property": "band gap", "method": {"name": "HSE06, without phonons or spin–orbit coupling, but for the values that name the coupling", "program": "dft"}, "notes": ["HSE06's band edges were sought on its k-mesh, at points where the ground state's bands lie at or near their edges, and where its own levels pointed to a narrower gap. So a place that symmetry doesn't fix is usually taken from those bands, and is only rough.", "Coordinates of k are in the reciprocal axes of the conventional cell."], "structure": {"cell": {"a": 5.294, "c": 6.139}, "sites": [["Rb", "1a", 0, 0, 0], ["Li", "1d", "1/3", "2/3", 0.5], ["Se", "1f", "2/3", "1/3", 0.5], ["F", "6l", 0.3843, 0.013, 0.6799]], "relaxed_in": "r²SCAN", "starting_structure": "a calculated one from the Alexandria database"}, "values": {"band_gap_eV": 5.66, "gap_type": "indirect", "valence_top_at": "near k = (0.65, −0.32, 0.26)", "conduction_bottom_at": "A", "least_direct_gap_eV": 5.83, "least_direct_gap_at": "A", "band_gap_with_spin_orbit_eV": 5.61}, "ground_state": {"method": "r²SCAN", "program": "dft", "energy_above_hull_meV_per_atom": 100, "band_gap_eV": 4.7, "magnetic_order": "none"}, "notes_on_the_results": {"notes": ["The gap with spin–orbit coupling is HSE06's, less the 0.05 eV that the coupling takes from the gap in r²SCAN on this structure."], "on_the_method": {"known_error": "In our tests on ten ionic halides to which it gave 4 to 6 eV, HSE06 was 1.1 to 2.6 eV narrower than the measured band gap."}}, "run_times": {"this_property": ["HSE06 single point with band energies (9 atoms, 48 k-points, bands at 4 k-points): 22 s on 16 vCPUs (Intel Xeon).", "r²SCAN+SOC single point with band energies (9 atoms, 81 k-points, with a search for the band edges over many further k-points): 17 s on 16 vCPUs (Intel Xeon).", "Together these used 10 vCPU-minutes.", "Of these, the runs added for a study of the band edges with spin–orbit coupling (methods run: r²SCAN+SOC) used 4.5 vCPU-minutes.", "A calculation may also rest on runs that weren't added for it."]}}